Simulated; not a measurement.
{"formula": "LiNO3", "space_group": "R-3c", "property": "relaxed structure and ground state", "method": {"name": "r²SCAN+rVV10", "program": "dft", "in_general": "The crystal is relaxed with density functional theory in a plane-wave PAW code, using r²SCAN+rVV10, with spin. That is r²SCAN, a meta-GGA functional, with the nonlocal rVV10 term for dispersion forces. DFT starts from a learned potential's guess (PET-MAD or PET-OMat) where that lies near the starting structure, and from the starting structure too where the guess goes far. A few collinear magnetic orders are tried wherever a moment survives, and the relaxation keeps the starting symmetry unless such an order lowers it. All this is at 0 K, for perfectly ordered crystals, without zero-point energy, spin–orbit coupling or a Hubbard U."}, "structure": {"cell": {"a": 4.648, "c": 14.774}, "sites": [["Li", "6b", 0, 0, 0], ["N", "6a", 0, 0, 0.25], ["O", "18e", 0.2691, 0, 0.25]], "relaxed_in": "r²SCAN+rVV10", "starting_structure": "a calculated one from the Materials Project", "before_relaxation": {"space_group": "R-3c", "cell": {"a": 4.655, "c": 14.836}, "sites": [["Li", "6b", 0, 0, 0], ["N", "6a", 0, 0, 0.25], ["O", "18e", 0.2702, 0, 0.25]]}}, "values": {"volume_Å3_per_atom": 9.21, "density_g_per_cm3": 2.48, "formation_energy_eV_per_atom": -1.086, "cohesive_energy_eV_per_atom": 4.08, "band_gap_eV": 3.67, "least_direct_gap_eV": 4.03, "magnetic_order": "none"}, "notes_on_the_results": {"notes": ["Relaxed LiNO₃: space group R-3c, 10 atoms in the primitive cell, 9.21 Å³ per atom, 2.48 g/cm³", "Neighbours: Li has 6 O at 2.11 Å [LiO₆ octahedron]. N has 3 O at 1.25 Å. O has 1 N at 1.25 Å and 2 Li at 2.11 Å. The shortest Li–Li distance is 3.64 Å.", "Formation energy: −1.086 eV per atom, from bcc Li (space group Im-3m), N₂ molecules and O₂ molecules.", "Cohesive energy: 4.08 eV per atom, from free atoms. The elements' own are Li 1.62, N 4.80, O 2.85.", "Magnetism: no moments survive from a start with parallel spins.", "Band gap (r²SCAN+rVV10): 3.67 eV, indirect, from a point near k = (0.24, 0.38, 1) to a point near k = (0, 0, 0.75). The least direct gap is 4.03 eV, at the zone-boundary point k = (0, 0.5, 1). Here k is in the reciprocal axes of the conventional cell."]}, "run_times": {"this_calculation": ["r²SCAN+rVV10 single point, 2 runs (10 atoms): 4 s (108 k-points, spin-polarised) and 5 s (448 k-points) on 4 vCPUs (AMD EPYC).", "r²SCAN+rVV10 relaxation (10 atoms, 108 k-points, 6 steps): 5 s on 4 vCPUs (AMD EPYC).", "r²SCAN+rVV10 single point with band energies, 3 runs (10 atoms, 100 k-points): from 4 s (bands at 19 k-points) to 5 s (bands at 57 k-points) on 4 vCPUs (AMD EPYC), summing to 14 s.", "Together these used 1.9 vCPU-minutes."]}}